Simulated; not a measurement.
{"formula": "Y2Fe", "space_group": "C2/m", "property": "Bader charges", "method": {"name": "r²SCAN, with Bader's analysis of the density", "program": "our DFT code", "known_error": "In our tests on over 100 crystals, our DFT code's and VASP's mean charges of an element differed by 0.01 e in the median, and by about 0.3 e at most, in perchlorates, where our DFT code's match a calculation with all the electrons."}, "notes": ["Sites are numbered by element in the order of the structure's list, and are given only where an element's atoms differ by 0.05 e or more.", "A Bader charge is not an oxidation state: in a salt it's usually smaller, and in an alloy it also counts how the atoms share the space.", "Our own script averages the atoms' charges, and gives any maximum of the density on a bond between two like atoms of a non-metal or metalloid to those atoms.", "Electrons between the atoms, as in an electride, count as an atom's unless the density has a maximum there.", "The remaining notes are on the crystal's structure and ground state.", "r²SCAN puts the magnetic metals Cr, Fe and Co too low in energy beside many of their compounds, so one that has been made can seem unstable, most of all where that element is among its competing phases.", "r²SCAN can give a metal moments that are too large, or that the real one lacks, and can choose the wrong order."], "values": {"mean_charges_e": {"Y": 0.98, "Fe": -1.96}, "charges_of_unlike_sites_e": {"Y1": 1.16, "Y2": 0.8}, "mean_basin_volumes_Å3": {"Y": 23.6, "Fe": 30.7}}, "structure": {"cell": {"a": 12.326, "b": 3.807, "c": 8.263, "beta": 126.61}, "sites": [["Y", "4i", 0.0809, 0, 0.3683], ["Y", "4i", 0.3246, 0, 0.9126], ["Fe", "4i", 0.3943, 0, 0.3406]], "relaxed_in": "r²SCAN", "starting_structure": "a calculated one from the Alexandria database"}, "ground_state": {"method": "r²SCAN", "program": "our DFT code", "energy_above_hull_meV_per_atom": 98, "magnetic_order": "antiferromagnetic"}, "run_times": {"this_property": ["Our DFT code, r²SCAN single point with Bader charges (12 atoms, 324 k-points, spin-polarised): 43 s on 16 vCPUs (AMD EPYC)."]}}